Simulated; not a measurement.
{"material": "amorphous Zr₀.₇Y₀.₃O₁.₈₅ on GaN", "family": "amorphous insulators on GaN and silicon carbide", "design": {"channel": "GaN", "host": "Zr", "guest": "Y", "share": 0.3, "nitrogen": 0}, "what": "one periodic stack of amorphous Zr₀.₇Y₀.₃O₁.₈₅ and GaN(0001), with two interfaces", "formula": "Ga120Y12Zr28H18N120O83", "method": "Quenched from the melt with the learned potential PET-MAD, and partly relaxed in r²SCAN with the channel's inner planes held. The barriers use this stack's line-up, HSE06 edges for the channel, and dielectric-dependent PBE0 edges for the vibrating glass. The channel is two mirrored halves, whose backs are capped with hydrogen and face each other across a gap.", "check_against_measurements": {"summary": "Barriers for holes were compared with 18 photoemission values from three groups, mostly of simple oxides on GaN. A change of insulator within one group's values was 0.63 eV off, against 1.03 eV for predicting no change, but among the metal oxides alone it was hardly better than predicting no change. Barriers for electrons failed the same check (1.6 eV off, no better than no change), and oxynitrides, the interface's own dipole and the other properties are unchecked.", "properties": {"barrier for holes": {"bar": "missed, with an error in a change of 0.63 eV, where 0.5 was allowed and predicting no change gives 1.03", "least_change_taken_as_resolved": "0.65 eV"}}, "failed": {"barrier for electrons": "an error in a change of 1.63 eV, against a bar of 0.50 and 1.60 for predicting no change"}}, "known_limit": "Against 12 measured cases on GaN and SiC, ten of this method's conduction edges were within about 0.8 eV, as often high as low. MgO's was about 3 eV too low, and that of an oxide of Al and Ti 1.5 eV too high. So a change in the barrier for electrons between insulators was no better than predicting none.", "caveats": ["By our own rule, a cell is partly crystallised if its cations' strongest Bragg peak is over half a perfect crystal's. Glassy ones have 0.15 to 0.4 of it, and some lie between.", "The hybrid's gaps of these glasses can miss those of real films by about 2 eV either way. Silica's is 9.9 eV against a measured 8.9 (Afanas'ev and Stesmans, 2000), and MgO's barriers on GaN are 2.3 eV for holes and 0.1 for electrons, against a measured 1.2 and 2.8 (Supardan and colleagues, 2019)."], "against_photoemission": "This very pair wasn't compared. In the check's ZrO₂ on GaN, the insulator's conduction edge over the channel's valence edge is 0.32 eV below one group's measured value, and the barrier for holes is 0.75 eV above one group's measured value. This design may miss by another amount.", "quench_ps": 13.8, "partly_crystallised": false, "strongest_bragg_peak_of_the_cations": 0.402, "barriers_ev": {"electrons": 2.128, "holes": 0.495}, "r2scan_gap_at_one_k_point_ev": 2.27, "largest_force_left_ev_angstrom": 0.065, "structure_from_learned_potential": {"lattice_angstrom": [[9.567, 5.524, 0.0], [-9.567, 5.524, 0.0], [0.0, 0.0, 47.285]], "sites_fractional": [["Ga", 0.9994, 0.4976, 0.594], ["Ga", 0.1661, 0.8279, 0.596], ["Ga", 0.0027, 0.0012, 0.5868], ["Ga", 0.1652, 0.3365, 0.5949], ["Ga", 0.3349, 0.6639, 0.5926], ["Ga", 0.3264, 0.1587, 0.5936], ["Ga", 0.498, 0.5015, 0.596], ["Ga", 0.6647, 0.83, 0.5941], ["Ga", 0.4982, 0.9943, 0.594], ["Ga", 0.666, 0.3331, 0.5866], ["Ga", 0.8318, 0.6684, 0.5928], ["Ga", 0.8365, 0.1666, 0.5933], ["N", 0.1647, 0.6623, 0.5799], ["N", 0.332, 0.9936, 0.5801], ["N", 0.1654, 0.1716, 0.5791], ["N", 0.3326, 0.4958, 0.5796], ["N", 0.502, 0.8321, 0.5791], ["N", 0.4964, 0.3311, 0.5813], ["N", 0.6641, 0.6641, 0.5799], ["N", 0.8328, 0.998, 0.5795], ["N", 0.6664, 0.1647, 0.5805], ["N", 0.8333, 0.501, 0.5795], ["N", 0.0035, 0.8336, 0.58], ["N", 0.9988, 0.3325, 0.5796], ["Ga", 0.1668, 0.6663, 0.5388], ["Ga", 0.3328, 0.9981, 0.539], ["Ga", 0.1677, 0.1693, 0.5378], ["Ga", 0.3332, 0.4994, 0.5388], ["Ga", 0.5, 0.8328, 0.5384], ["Ga", 0.4978, 0.3337, 0.5384], ["Ga", 0.6655, 0.6662, 0.5388], ["Ga", 0.8316, 0.9993, 0.5378], ["Ga", 0.6662, 0.1644, 0.538], ["Ga", 0.8354, 0.5015, 0.5377], ["Ga", 0.0015, 0.8323, 0.538], ["Ga", 0.0008, 0.3337, 0.5386], ["N", 0.0, 0.5, 0.5249], ["N", 0.1667, 0.8333, 0.5249], ["N", 0.0, 0.0, 0.5249], ["N", 0.1667, 0.3333, 0.5249], ["N", 0.3333, 0.6667, 0.5249], ["N", 0.3333, 0.1667, 0.5249], ["N", 0.5, 0.5, 0.5249], ["N", 0.6667, 0.8333, 0.5249], ["N", 0.5, 0.0, 0.5249], ["N", 0.6667, 0.3333, 0.5249], ["N", 0.8333, 0.6667, 0.5249], ["N", 0.8333, 0.1667, 0.5249], ["Ga", 0.0, 0.5, 0.4835], ["Ga", 0.1667, 0.8333, 0.4835], ["Ga", 0.0, 0.0, 0.4835], ["Ga", 0.1667, 0.3333, 0.4835], ["Ga", 0.3333, 0.6667, 0.4835], ["Ga", 0.3333, 0.1667, 0.4835], ["Ga", 0.5, 0.5, 0.4835], ["Ga", 0.6667, 0.8333, 0.4835], ["Ga", 0.5, 0.0, 0.4835], ["Ga", 0.6667, 0.3333, 0.4835], ["Ga", 0.8333, 0.6667, 0.4835], ["Ga", 0.8333, 0.1667, 0.4835], ["N", 0.1667, 0.6667, 0.47], ["N", 0.3333, 1.0, 0.47], ["N", 0.1667, 0.1667, 0.47], ["N", 0.3333, 0.5, 0.47], ["N", 0.5, 0.8333, 0.47], ["N", 0.5, 0.3333, 0.47], ["N", 0.6667, 0.6667, 0.47], ["N", 0.8333, 1.0, 0.47], ["N", 0.6667, 0.1667, 0.47], ["N", 0.8333, 0.5, 0.47], ["N", 0.0, 0.8333, 0.47], ["N", 1.0, 0.3333, 0.47], ["Ga", 0.1667, 0.6667, 0.4286], ["Ga", 0.3333, 1.0, 0.4286], ["Ga", 0.1667, 0.1667, 0.4286], ["Ga", 0.3333, 0.5, 0.4286], ["Ga", 0.5, 0.8333, 0.4286], ["Ga", 0.5, 0.3333, 0.4286], ["Ga", 0.6667, 0.6667, 0.4286], ["Ga", 0.8333, 1.0, 0.4286], ["Ga", 0.6667, 0.1667, 0.4286], ["Ga", 0.8333, 0.5, 0.4286], ["Ga", 0.0, 0.8333, 0.4286], ["Ga", 1.0, 0.3333, 0.4286], ["N", 0.0, 0.5, 0.4151], ["N", 0.1667, 0.8333, 0.4151], ["N", 0.0, 0.0, 0.4151], ["N", 0.1667, 0.3333, 0.4151], ["N", 0.3333, 0.6667, 0.4151], ["N", 0.3333, 0.1667, 0.4151], ["N", 0.5, 0.5, 0.4151], ["N", 0.6667, 0.8333, 0.4151], ["N", 0.5, 0.0, 0.4151], ["N", 0.6667, 0.3333, 0.4151], ["N", 0.8333, 0.6667, 0.4151], ["N", 0.8333, 0.1667, 0.4151], ["Ga", 0.0, 0.5, 0.3737], ["Ga", 0.1667, 0.8333, 0.3737], ["Ga", 0.0, 0.0, 0.3737], ["Ga", 0.1667, 0.3333, 0.3737], ["Ga", 0.3333, 0.6667, 0.3737], ["Ga", 0.3333, 0.1667, 0.3737], ["Ga", 0.5, 0.5, 0.3737], ["Ga", 0.6667, 0.8333, 0.3737], ["Ga", 0.5, 0.0, 0.3737], ["Ga", 0.6667, 0.3333, 0.3737], ["Ga", 0.8333, 0.6667, 0.3737], ["Ga", 0.8333, 0.1667, 0.3737], ["N", 0.1667, 0.6667, 0.3601], ["N", 0.3333, 1.0, 0.3601], ["N", 0.1667, 0.1667, 0.3601], ["N", 0.3333, 0.5, 0.3601], ["N", 0.5, 0.8333, 0.3601], ["N", 0.5, 0.3333, 0.3601], ["N", 0.6667, 0.6667, 0.3601], ["N", 0.8333, 1.0, 0.3601], ["N", 0.6667, 0.1667, 0.3601], ["N", 0.8333, 0.5, 0.3601], ["N", 0.0, 0.8333, 0.3601], ["N", 1.0, 0.3333, 0.3601], ["H", 0.3333, 1.0, 0.3386], ["H", 0.1667, 0.1667, 0.3386], ["H", 0.3333, 0.5, 0.3386], ["H", 0.5, 0.8333, 0.3386], ["H", 0.6667, 0.6667, 0.3386], ["H", 0.6667, 0.1667, 0.3386], ["H", 0.8333, 0.5, 0.3386], ["H", 0.0, 0.8333, 0.3386], ["H", 1.0, 0.3333, 0.3386], ["Ga", 0.0017, 0.4995, 0.9988], ["Ga", 0.1688, 0.8327, 0.0011], ["Ga", 0.9995, 0.9969, 0.0018], ["Ga", 0.1678, 0.333, 0.0014], ["Ga", 0.3329, 0.6638, 0.0006], ["Ga", 0.3361, 0.1647, 0.9994], ["Ga", 0.4989, 0.4976, 0.0005], ["Ga", 0.6671, 0.8299, 0.9986], ["Ga", 0.5039, 0.0006, 0.9998], ["Ga", 0.6707, 0.333, 0.999], ["Ga", 0.8343, 0.6635, 0.0007], ["Ga", 0.8379, 0.1665, 0.0018], ["N", 0.1669, 0.6649, 0.0137], ["N", 0.3363, 0.9984, 0.0136], ["N", 0.1691, 0.1651, 0.0135], ["N", 0.3346, 0.4992, 0.0143], ["N", 0.5013, 0.8317, 0.0126], ["N", 0.5033, 0.3332, 0.0129], ["N", 0.6674, 0.6651, 0.0131], ["N", 0.8316, 0.9954, 0.0141], ["N", 0.6699, 0.1675, 0.0137], ["N", 0.8346, 0.498, 0.0133], ["N", 0.0004, 0.8298, 0.0141], ["N", 0.0021, 0.3349, 0.0139], ["Ga", 0.1664, 0.666, 0.0549], ["Ga", 0.334, 1.0, 0.0548], ["Ga", 0.1676, 0.1667, 0.0549], ["Ga", 0.3337, 0.5001, 0.0553], ["Ga", 0.5005, 0.8333, 0.0545], ["Ga", 0.5008, 0.3334, 0.0545], ["Ga", 0.6669, 0.6669, 0.0547], ["Ga", 0.8326, 0.9989, 0.0552], ["Ga", 0.6669, 0.1671, 0.0549], ["Ga", 0.8335, 0.4993, 0.0547], ["Ga", 0.0001, 0.8326, 0.0553], ["Ga", 0.0004, 0.3342, 0.0551], ["N", 0.0, 0.5, 0.0685], ["N", 0.1667, 0.8333, 0.0685], ["N", 0.0, 0.0, 0.0685], ["N", 0.1667, 0.3333, 0.0685], ["N", 0.3333, 0.6667, 0.0685], ["N", 0.3333, 0.1667, 0.0685], ["N", 0.5, 0.5, 0.0685], ["N", 0.6667, 0.8333, 0.0685], ["N", 0.5, 0.0, 0.0685], ["N", 0.6667, 0.3333, 0.0685], ["N", 0.8333, 0.6667, 0.0685], ["N", 0.8333, 0.1667, 0.0685], ["Ga", 0.0, 0.5, 0.1099], ["Ga", 0.1667, 0.8333, 0.1099], ["Ga", 0.0, 0.0, 0.1099], ["Ga", 0.1667, 0.3333, 0.1099], ["Ga", 0.3333, 0.6667, 0.1099], ["Ga", 0.3333, 0.1667, 0.1099], ["Ga", 0.5, 0.5, 0.1099], ["Ga", 0.6667, 0.8333, 0.1099], ["Ga", 0.5, 0.0, 0.1099], ["Ga", 0.6667, 0.3333, 0.1099], ["Ga", 0.8333, 0.6667, 0.1099], ["Ga", 0.8333, 0.1667, 0.1099], ["N", 0.1667, 0.6667, 0.1234], ["N", 0.3333, 1.0, 0.1234], ["N", 0.1667, 0.1667, 0.1234], ["N", 0.3333, 0.5, 0.1234], ["N", 0.5, 0.8333, 0.1234], ["N", 0.5, 0.3333, 0.1234], ["N", 0.6667, 0.6667, 0.1234], ["N", 0.8333, 1.0, 0.1234], ["N", 0.6667, 0.1667, 0.1234], ["N", 0.8333, 0.5, 0.1234], ["N", 0.0, 0.8333, 0.1234], ["N", 1.0, 0.3333, 0.1234], ["Ga", 0.1667, 0.6667, 0.1648], ["Ga", 0.3333, 1.0, 0.1648], ["Ga", 0.1667, 0.1667, 0.1648], ["Ga", 0.3333, 0.5, 0.1648], ["Ga", 0.5, 0.8333, 0.1648], ["Ga", 0.5, 0.3333, 0.1648], ["Ga", 0.6667, 0.6667, 0.1648], ["Ga", 0.8333, 1.0, 0.1648], ["Ga", 0.6667, 0.1667, 0.1648], ["Ga", 0.8333, 0.5, 0.1648], ["Ga", 0.0, 0.8333, 0.1648], ["Ga", 1.0, 0.3333, 0.1648], ["N", 0.0, 0.5, 0.1783], ["N", 0.1667, 0.8333, 0.1783], ["N", 0.0, 0.0, 0.1783], ["N", 0.1667, 0.3333, 0.1783], ["N", 0.3333, 0.6667, 0.1783], ["N", 0.3333, 0.1667, 0.1783], ["N", 0.5, 0.5, 0.1783], ["N", 0.6667, 0.8333, 0.1783], ["N", 0.5, 0.0, 0.1783], ["N", 0.6667, 0.3333, 0.1783], ["N", 0.8333, 0.6667, 0.1783], ["N", 0.8333, 0.1667, 0.1783], ["Ga", 0.0, 0.5, 0.2197], ["Ga", 0.1667, 0.8333, 0.2197], ["Ga", 0.0, 0.0, 0.2197], ["Ga", 0.1667, 0.3333, 0.2197], ["Ga", 0.3333, 0.6667, 0.2197], ["Ga", 0.3333, 0.1667, 0.2197], ["Ga", 0.5, 0.5, 0.2197], ["Ga", 0.6667, 0.8333, 0.2197], ["Ga", 0.5, 0.0, 0.2197], ["Ga", 0.6667, 0.3333, 0.2197], ["Ga", 0.8333, 0.6667, 0.2197], ["Ga", 0.8333, 0.1667, 0.2197], ["N", 0.1667, 0.6667, 0.2332], ["N", 0.3333, 1.0, 0.2332], ["N", 0.1667, 0.1667, 0.2332], ["N", 0.3333, 0.5, 0.2332], ["N", 0.5, 0.8333, 0.2332], ["N", 0.5, 0.3333, 0.2332], ["N", 0.6667, 0.6667, 0.2332], ["N", 0.8333, 1.0, 0.2332], ["N", 0.6667, 0.1667, 0.2332], ["N", 0.8333, 0.5, 0.2332], ["N", 0.0, 0.8333, 0.2332], ["N", 1.0, 0.3333, 0.2332], ["H", 0.3333, 1.0, 0.2548], ["H", 0.1667, 0.1667, 0.2548], ["H", 0.3333, 0.5, 0.2548], ["H", 0.5, 0.8333, 0.2548], ["H", 0.6667, 0.6667, 0.2548], ["H", 0.6667, 0.1667, 0.2548], ["H", 0.8333, 0.5, 0.2548], ["H", 0.0, 0.8333, 0.2548], ["H", 1.0, 0.3333, 0.2548], ["O", 0.5064, 0.6395, 0.6851], ["Zr", 0.6895, 0.9979, 0.6585], ["O", 0.5947, 0.3218, 0.7989], ["O", 0.3123, 0.6453, 0.9614], ["O", 0.4959, 0.5187, 0.8015], ["O", 0.6967, 0.2236, 0.8497], ["O", 0.2096, 0.5535, 0.9081], ["O", 0.7714, 0.918, 0.6853], ["O", 0.0595, 0.6861, 0.7374], ["O", 0.989, 0.2684, 0.8593], ["O", 0.0042, 0.4257, 0.7485], ["O", 0.2214, 0.8979, 0.8612], ["O", 0.3368, 0.7581, 0.7317], ["Zr", 0.5143, 0.1764, 0.937], ["O", 0.1738, 0.3994, 0.8046], ["Zr", 0.2481, 0.0647, 0.8776], ["O", 0.9574, 0.5184, 0.849], ["Zr", 0.0857, 0.8912, 0.7181], ["Zr", 0.684, 0.6516, 0.8247], ["O", 0.7441, 0.5101, 0.6745], ["O", 0.6844, 0.3338, 0.9589], ["O", 0.8765, 0.0818, 0.91], ["O", 0.2618, 0.6597, 0.8491], ["O", 0.8438, 0.1609, 0.632], ["Zr", 0.9805, 0.3317, 0.6604], ["Zr", 0.3495, 0.5728, 0.819], ["Zr", 0.2249, 0.2883, 0.7207], ["O", 0.4924, 0.5147, 0.9611], ["O", 0.6877, 0.8463, 0.6325], ["O", 0.6659, 0.8281, 0.9583], ["O", 0.9515, 0.9066, 0.7434], ["Y", 0.4515, 0.7645, 0.879], ["Y", 0.0754, 0.1616, 0.9331], ["O", 0.8781, 0.7877, 0.8422], ["O", 0.863, 0.3569, 0.795], ["Y", 0.7199, 0.3362, 0.703], ["O", 0.5318, 0.6709, 0.8465], ["O", 0.2508, 0.6314, 0.6792], ["Zr", 0.5448, 0.4316, 0.7673], ["O", 0.2687, 0.1139, 0.6287], ["Y", 0.4665, 0.4046, 0.8799], ["O", 0.8107, 0.1871, 0.6841], ["Zr", 0.3306, 0.8128, 0.6559], ["O", 0.8564, 0.1525, 0.9633], ["Y", 0.8227, 0.0505, 0.7241], ["O", 0.1528, 0.7779, 0.6338], ["O", 0.366, 0.1636, 0.9615], ["Zr", 0.1478, 0.241, 0.839], ["Zr", 0.8557, 0.4755, 0.93], ["O", 0.6733, 0.485, 0.9149], ["Zr", 0.4766, 0.6742, 0.725], ["O", 0.4354, 0.1951, 0.8995], ["Zr", 0.7093, 0.018, 0.9399], ["O", 0.282, 0.9719, 0.7394], ["O", 0.828, 0.7939, 0.9132], ["Zr", 0.3331, 0.4987, 0.6603], ["O", 0.3507, 0.6659, 0.6308], ["O", 0.1624, 0.8282, 0.9616], ["O", 0.6478, 0.1271, 0.7293], ["O", 0.9626, 0.4802, 0.6884], ["Y", 0.8582, 0.9159, 0.8758], ["O", 0.7945, 0.0961, 0.7742], ["O", 0.908, 0.3801, 0.9003], ["O", 0.3456, 0.3478, 0.684], ["Zr", 0.9418, 0.6198, 0.6601], ["Zr", 0.3216, 0.4869, 0.9358], ["O", 0.6746, 0.9523, 0.8732], ["Y", 0.0638, 0.7414, 0.8338], ["O", 0.8306, 0.6608, 0.9606], ["O", 0.3249, 0.2336, 0.8502], ["O", 0.4991, 0.9924, 0.7826], ["O", 0.0364, 0.2045, 0.7434], ["O", 0.2845, 0.4999, 0.732], ["Zr", 0.4444, 0.9935, 0.7144], ["O", 0.5058, 0.1763, 0.6921], ["O", 0.12, 0.9992, 0.9131], ["Zr", 0.0957, 0.4781, 0.8701], ["O", 0.0307, 0.1352, 0.8043], ["Zr", 0.7515, 0.3992, 0.8293], ["O", 0.1565, 0.3594, 0.6339], ["O", 0.8428, 0.6805, 0.6308], ["O", 0.3736, 0.8448, 0.9126], ["O", 0.7323, 0.8256, 0.7998], ["Zr", 0.6095, 0.8909, 0.7815], ["Y", 0.3174, 0.1428, 0.6711], ["Zr", 0.9976, 0.278, 0.7796], ["O", 0.4921, 0.5138, 0.6344], ["O", 0.7149, 0.4101, 0.747], ["O", 0.1273, 0.8874, 0.7981], ["O", 0.1765, 0.3398, 0.9624], ["Y", 0.27, 0.8296, 0.7738], ["O", 0.4131, 0.7265, 0.7903], ["Y", 0.9621, 0.9263, 0.789], ["O", 0.0016, 0.9841, 0.9631], ["Zr", 0.1449, 0.5623, 0.7176], ["O", 0.5807, 0.5963, 0.7442], ["O", 0.2661, 0.4362, 0.8571], ["Zr", 0.786, 0.1757, 0.8797], ["Zr", 0.6614, 0.6398, 0.9344], ["O", 0.0995, 0.6365, 0.7944], ["O", 0.5394, 0.0245, 0.9609], ["O", 0.5105, 0.9051, 0.684], ["Zr", 0.9359, 0.5481, 0.7697], ["O", 0.3712, 0.3009, 0.7483], ["O", 0.2718, 0.3235, 0.911], ["Zr", 0.0035, 0.834, 0.9377], ["O", 0.9644, 0.7757, 0.6852], ["O", 0.5048, 0.9749, 0.6326], ["Y", 0.6612, 0.204, 0.7726], ["O", 0.9971, 0.509, 0.96], ["O", 0.152, 0.09, 0.7033], ["Y", 0.7083, 0.7003, 0.6648], ["O", 0.8162, 0.5929, 0.7997], ["O", 0.6274, 0.8668, 0.7411], ["O", 0.2728, 0.92, 0.6846], ["O", 0.653, 0.4866, 0.8507], ["O", 0.1215, 0.3652, 0.6905], ["O", 0.963, 0.4713, 0.6326], ["O", 0.0676, 0.0674, 0.8632], ["Zr", 0.2137, 0.7118, 0.934], ["O", 0.018, 0.6729, 0.9163], ["O", 0.6624, 0.1414, 0.9141], ["O", 0.4986, 0.6129, 0.9076]]}, "structure_after_r2scan": {"lattice_angstrom": [[9.567, 5.524, 0.0], [-9.567, 5.524, 0.0], [0.0, 0.0, 47.285]], "sites_fractional": [["Ga", 0.999, 0.4988, 0.5943], ["Ga", 0.1658, 0.8288, 0.5959], ["Ga", 0.0025, 0.0021, 0.5874], ["Ga", 0.1651, 0.3381, 0.5952], ["Ga", 0.335, 0.6657, 0.593], ["Ga", 0.3277, 0.1607, 0.5936], ["Ga", 0.4977, 0.5032, 0.5963], ["Ga", 0.6647, 0.8318, 0.5943], ["Ga", 0.4983, 0.9957, 0.5942], ["Ga", 0.6664, 0.3342, 0.5869], ["Ga", 0.831, 0.6689, 0.593], ["Ga", 0.8366, 0.1679, 0.5936], ["N", 0.1647, 0.6633, 0.58], ["N", 0.3318, 0.9949, 0.5801], ["N", 0.1653, 0.1724, 0.5793], ["N", 0.3325, 0.4976, 0.5798], ["N", 0.502, 0.8335, 0.5792], ["N", 0.4974, 0.3334, 0.5811], ["N", 0.664, 0.6658, 0.58], ["N", 0.8331, 0.9994, 0.5796], ["N", 0.6665, 0.1657, 0.5804], ["N", 0.8334, 0.5022, 0.5795], ["N", 0.0029, 0.8345, 0.58], ["N", 0.9986, 0.3339, 0.5797], ["Ga", 0.1669, 0.6663, 0.5391], ["Ga", 0.3328, 0.9982, 0.5392], ["Ga", 0.1675, 0.1695, 0.5381], ["Ga", 0.3331, 0.4998, 0.5391], ["Ga", 0.5, 0.8329, 0.5386], ["Ga", 0.4979, 0.3341, 0.5387], ["Ga", 0.6653, 0.6664, 0.539], ["Ga", 0.8318, 0.9994, 0.5381], ["Ga", 0.6662, 0.1645, 0.5382], ["Ga", 0.8354, 0.5018, 0.5379], ["Ga", 0.0014, 0.8326, 0.5382], ["Ga", 0.0008, 0.334, 0.5389], ["N", 0.0, 0.5, 0.5249], ["N", 0.1667, 0.8333, 0.5249], ["N", 0.0, 0.0, 0.5249], ["N", 0.1667, 0.3333, 0.5249], ["N", 0.3333, 0.6667, 0.5249], ["N", 0.3333, 0.1667, 0.5249], ["N", 0.5, 0.5, 0.5249], ["N", 0.6667, 0.8333, 0.5249], ["N", 0.5, 0.0, 0.5249], ["N", 0.6667, 0.3333, 0.5249], ["N", 0.8333, 0.6667, 0.5249], ["N", 0.8333, 0.1667, 0.5249], ["Ga", 0.0, 0.5, 0.4835], ["Ga", 0.1667, 0.8333, 0.4835], ["Ga", 0.0, 0.0, 0.4835], ["Ga", 0.1667, 0.3333, 0.4835], ["Ga", 0.3333, 0.6667, 0.4835], ["Ga", 0.3333, 0.1667, 0.4835], ["Ga", 0.5, 0.5, 0.4835], ["Ga", 0.6667, 0.8333, 0.4835], ["Ga", 0.5, 0.0, 0.4835], ["Ga", 0.6667, 0.3333, 0.4835], ["Ga", 0.8333, 0.6667, 0.4835], ["Ga", 0.8333, 0.1667, 0.4835], ["N", 0.1667, 0.6667, 0.47], ["N", 0.3333, 1.0, 0.47], ["N", 0.1667, 0.1667, 0.47], ["N", 0.3333, 0.5, 0.47], ["N", 0.5, 0.8333, 0.47], ["N", 0.5, 0.3333, 0.47], ["N", 0.6667, 0.6667, 0.47], ["N", 0.8333, 1.0, 0.47], ["N", 0.6667, 0.1667, 0.47], ["N", 0.8333, 0.5, 0.47], ["N", 0.0, 0.8333, 0.47], ["N", 1.0, 0.3333, 0.47], ["Ga", 0.1667, 0.6667, 0.4286], ["Ga", 0.3333, 1.0, 0.4286], ["Ga", 0.1667, 0.1667, 0.4286], ["Ga", 0.3333, 0.5, 0.4286], ["Ga", 0.5, 0.8333, 0.4286], ["Ga", 0.5, 0.3333, 0.4286], ["Ga", 0.6667, 0.6667, 0.4286], ["Ga", 0.8333, 1.0, 0.4286], ["Ga", 0.6667, 0.1667, 0.4286], ["Ga", 0.8333, 0.5, 0.4286], ["Ga", 0.0, 0.8333, 0.4286], ["Ga", 1.0, 0.3333, 0.4286], ["N", 0.0, 0.5, 0.4151], ["N", 0.1667, 0.8333, 0.4151], ["N", 0.0, 0.0, 0.4151], ["N", 0.1667, 0.3333, 0.4151], ["N", 0.3333, 0.6667, 0.4151], ["N", 0.3333, 0.1667, 0.4151], ["N", 0.5, 0.5, 0.4151], ["N", 0.6667, 0.8333, 0.4151], ["N", 0.5, 0.0, 0.4151], ["N", 0.6667, 0.3333, 0.4151], ["N", 0.8333, 0.6667, 0.4151], ["N", 0.8333, 0.1667, 0.4151], ["Ga", 0.0, 0.5, 0.3737], ["Ga", 0.1667, 0.8333, 0.3737], ["Ga", 0.0, 0.0, 0.3737], ["Ga", 0.1667, 0.3333, 0.3737], ["Ga", 0.3333, 0.6667, 0.3737], ["Ga", 0.3333, 0.1667, 0.3737], ["Ga", 0.5, 0.5, 0.3737], ["Ga", 0.6667, 0.8333, 0.3737], ["Ga", 0.5, 0.0, 0.3737], ["Ga", 0.6667, 0.3333, 0.3737], ["Ga", 0.8333, 0.6667, 0.3737], ["Ga", 0.8333, 0.1667, 0.3737], ["N", 0.1667, 0.6667, 0.3601], ["N", 0.3333, 1.0, 0.3601], ["N", 0.1667, 0.1667, 0.3601], ["N", 0.3333, 0.5, 0.3601], ["N", 0.5, 0.8333, 0.3601], ["N", 0.5, 0.3333, 0.3601], ["N", 0.6667, 0.6667, 0.3601], ["N", 0.8333, 1.0, 0.3601], ["N", 0.6667, 0.1667, 0.3601], ["N", 0.8333, 0.5, 0.3601], ["N", 0.0, 0.8333, 0.3601], ["N", 1.0, 0.3333, 0.3601], ["H", 0.3333, 1.0, 0.3386], ["H", 0.1667, 0.1667, 0.3386], ["H", 0.3333, 0.5, 0.3386], ["H", 0.5, 0.8333, 0.3386], ["H", 0.6667, 0.6667, 0.3386], ["H", 0.6667, 0.1667, 0.3386], ["H", 0.8333, 0.5, 0.3386], ["H", 0.0, 0.8333, 0.3386], ["H", 1.0, 0.3333, 0.3386], ["Ga", 0.0008, 0.5014, 0.9987], ["Ga", 0.1676, 0.8347, 0.001], ["Ga", 0.999, 0.9994, 0.0017], ["Ga", 0.1669, 0.3348, 0.0012], ["Ga", 0.3319, 0.666, 0.0004], ["Ga", 0.3355, 0.167, 0.9994], ["Ga", 0.4978, 0.4997, 0.0003], ["Ga", 0.6664, 0.8327, 0.9985], ["Ga", 0.5029, 0.0031, 0.9997], ["Ga", 0.6699, 0.3349, 0.9989], ["Ga", 0.8331, 0.6653, 0.0005], ["Ga", 0.8365, 0.1681, 0.0016], ["N", 0.1662, 0.667, 0.0137], ["N", 0.3355, 0.0003, 0.0135], ["N", 0.1687, 0.1673, 0.0135], ["N", 0.3337, 0.5012, 0.0143], ["N", 0.5004, 0.8338, 0.0126], ["N", 0.5029, 0.3356, 0.013], ["N", 0.6665, 0.6673, 0.013], ["N", 0.8311, 0.9973, 0.0142], ["N", 0.6692, 0.1694, 0.0138], ["N", 0.8341, 0.5001, 0.0133], ["N", 0.9994, 0.8318, 0.0141], ["N", 0.0013, 0.3365, 0.0138], ["Ga", 0.1663, 0.6663, 0.0547], ["Ga", 0.3339, 0.0002, 0.0547], ["Ga", 0.1675, 0.167, 0.0548], ["Ga", 0.3336, 0.5004, 0.0551], ["Ga", 0.5003, 0.8336, 0.0543], ["Ga", 0.5008, 0.3337, 0.0544], ["Ga", 0.6667, 0.6672, 0.0545], ["Ga", 0.8325, 0.9991, 0.0551], ["Ga", 0.6668, 0.1674, 0.0548], ["Ga", 0.8334, 0.4996, 0.0545], ["Ga", 0.9998, 0.8328, 0.0551], ["Ga", 0.0003, 0.3344, 0.0549], ["N", 0.0, 0.5, 0.0685], ["N", 0.1667, 0.8333, 0.0685], ["N", 0.0, 0.0, 0.0685], ["N", 0.1667, 0.3333, 0.0685], ["N", 0.3333, 0.6667, 0.0685], ["N", 0.3333, 0.1667, 0.0685], ["N", 0.5, 0.5, 0.0685], ["N", 0.6667, 0.8333, 0.0685], ["N", 0.5, 0.0, 0.0685], ["N", 0.6667, 0.3333, 0.0685], ["N", 0.8333, 0.6667, 0.0685], ["N", 0.8333, 0.1667, 0.0685], ["Ga", 0.0, 0.5, 0.1099], ["Ga", 0.1667, 0.8333, 0.1099], ["Ga", 0.0, 0.0, 0.1099], ["Ga", 0.1667, 0.3333, 0.1099], ["Ga", 0.3333, 0.6667, 0.1099], ["Ga", 0.3333, 0.1667, 0.1099], ["Ga", 0.5, 0.5, 0.1099], ["Ga", 0.6667, 0.8333, 0.1099], ["Ga", 0.5, 0.0, 0.1099], ["Ga", 0.6667, 0.3333, 0.1099], ["Ga", 0.8333, 0.6667, 0.1099], ["Ga", 0.8333, 0.1667, 0.1099], ["N", 0.1667, 0.6667, 0.1234], ["N", 0.3333, 1.0, 0.1234], ["N", 0.1667, 0.1667, 0.1234], ["N", 0.3333, 0.5, 0.1234], ["N", 0.5, 0.8333, 0.1234], ["N", 0.5, 0.3333, 0.1234], ["N", 0.6667, 0.6667, 0.1234], ["N", 0.8333, 1.0, 0.1234], ["N", 0.6667, 0.1667, 0.1234], ["N", 0.8333, 0.5, 0.1234], ["N", 0.0, 0.8333, 0.1234], ["N", 1.0, 0.3333, 0.1234], ["Ga", 0.1667, 0.6667, 0.1648], ["Ga", 0.3333, 1.0, 0.1648], ["Ga", 0.1667, 0.1667, 0.1648], ["Ga", 0.3333, 0.5, 0.1648], ["Ga", 0.5, 0.8333, 0.1648], ["Ga", 0.5, 0.3333, 0.1648], ["Ga", 0.6667, 0.6667, 0.1648], ["Ga", 0.8333, 1.0, 0.1648], ["Ga", 0.6667, 0.1667, 0.1648], ["Ga", 0.8333, 0.5, 0.1648], ["Ga", 0.0, 0.8333, 0.1648], ["Ga", 1.0, 0.3333, 0.1648], ["N", 0.0, 0.5, 0.1783], ["N", 0.1667, 0.8333, 0.1783], ["N", 0.0, 0.0, 0.1783], ["N", 0.1667, 0.3333, 0.1783], ["N", 0.3333, 0.6667, 0.1783], ["N", 0.3333, 0.1667, 0.1783], ["N", 0.5, 0.5, 0.1783], ["N", 0.6667, 0.8333, 0.1783], ["N", 0.5, 0.0, 0.1783], ["N", 0.6667, 0.3333, 0.1783], ["N", 0.8333, 0.6667, 0.1783], ["N", 0.8333, 0.1667, 0.1783], ["Ga", 0.0, 0.5, 0.2197], ["Ga", 0.1667, 0.8333, 0.2197], ["Ga", 0.0, 0.0, 0.2197], ["Ga", 0.1667, 0.3333, 0.2197], ["Ga", 0.3333, 0.6667, 0.2197], ["Ga", 0.3333, 0.1667, 0.2197], ["Ga", 0.5, 0.5, 0.2197], ["Ga", 0.6667, 0.8333, 0.2197], ["Ga", 0.5, 0.0, 0.2197], ["Ga", 0.6667, 0.3333, 0.2197], ["Ga", 0.8333, 0.6667, 0.2197], ["Ga", 0.8333, 0.1667, 0.2197], ["N", 0.1667, 0.6667, 0.2332], ["N", 0.3333, 1.0, 0.2332], ["N", 0.1667, 0.1667, 0.2332], ["N", 0.3333, 0.5, 0.2332], ["N", 0.5, 0.8333, 0.2332], ["N", 0.5, 0.3333, 0.2332], ["N", 0.6667, 0.6667, 0.2332], ["N", 0.8333, 1.0, 0.2332], ["N", 0.6667, 0.1667, 0.2332], ["N", 0.8333, 0.5, 0.2332], ["N", 0.0, 0.8333, 0.2332], ["N", 1.0, 0.3333, 0.2332], ["H", 0.3333, 1.0, 0.2548], ["H", 0.1667, 0.1667, 0.2548], ["H", 0.3333, 0.5, 0.2548], ["H", 0.5, 0.8333, 0.2548], ["H", 0.6667, 0.6667, 0.2548], ["H", 0.6667, 0.1667, 0.2548], ["H", 0.8333, 0.5, 0.2548], ["H", 0.0, 0.8333, 0.2548], ["H", 1.0, 0.3333, 0.2548], ["O", 0.5028, 0.6446, 0.6851], ["Zr", 0.6892, 0.0017, 0.6589], ["O", 0.5908, 0.3284, 0.799], ["O", 0.3096, 0.6498, 0.9613], ["O", 0.4916, 0.5249, 0.8013], ["O", 0.6927, 0.2277, 0.8492], ["O", 0.2068, 0.5593, 0.9079], ["O", 0.7674, 0.9185, 0.6856], ["O", 0.0573, 0.6946, 0.7375], ["O", 0.9824, 0.2734, 0.859], ["O", 0.9994, 0.4331, 0.7481], ["O", 0.2146, 0.9036, 0.8603], ["O", 0.3342, 0.7648, 0.732], ["Zr", 0.5108, 0.1826, 0.9365], ["O", 0.1683, 0.4058, 0.8046], ["Zr", 0.2421, 0.0694, 0.8774], ["O", 0.9522, 0.5239, 0.849], ["Zr", 0.0856, 0.8991, 0.7181], ["Zr", 0.6794, 0.656, 0.825], ["O", 0.7434, 0.5177, 0.6756], ["O", 0.6821, 0.3371, 0.9592], ["O", 0.869, 0.0845, 0.9099], ["O", 0.2567, 0.6644, 0.8491], ["O", 0.8425, 0.1642, 0.6321], ["Zr", 0.9792, 0.336, 0.6605], ["Zr", 0.3452, 0.5768, 0.819], ["Zr", 0.2227, 0.2958, 0.7208], ["O", 0.4883, 0.5175, 0.9612], ["O", 0.6864, 0.85, 0.6326], ["O", 0.6631, 0.8321, 0.9584], ["O", 0.9473, 0.9173, 0.7421], ["Y", 0.4434, 0.767, 0.879], ["Y", 0.0685, 0.1649, 0.9329], ["O", 0.8706, 0.7879, 0.8434], ["O", 0.8594, 0.3636, 0.795], ["Y", 0.7212, 0.3412, 0.7038], ["O", 0.526, 0.6712, 0.8473], ["O", 0.2477, 0.6388, 0.6794], ["Zr", 0.5419, 0.4385, 0.7673], ["O", 0.2782, 0.1249, 0.6292], ["Y", 0.4584, 0.4095, 0.8791], ["O", 0.8123, 0.1893, 0.6846], ["Zr", 0.3298, 0.8199, 0.6562], ["O", 0.8506, 0.1531, 0.9632], ["Y", 0.8221, 0.0525, 0.7245], ["O", 0.1523, 0.7836, 0.6338], ["O", 0.3635, 0.1687, 0.9615], ["Zr", 0.1394, 0.2446, 0.839], ["Zr", 0.8523, 0.4789, 0.9302], ["O", 0.6698, 0.4868, 0.9154], ["Zr", 0.4742, 0.6822, 0.7249], ["O", 0.4287, 0.2006, 0.8995], ["Zr", 0.702, 0.0201, 0.9397], ["O", 0.282, 0.9796, 0.7394], ["O", 0.8229, 0.7972, 0.9134], ["Zr", 0.3308, 0.5048, 0.6608], ["O", 0.3498, 0.6723, 0.6311], ["O", 0.1577, 0.8307, 0.9617], ["O", 0.6465, 0.1336, 0.7297], ["O", 0.9601, 0.4839, 0.6883], ["Y", 0.8507, 0.9189, 0.8759], ["O", 0.7914, 0.1014, 0.7746], ["O", 0.905, 0.3845, 0.9005], ["O", 0.3454, 0.3557, 0.6843], ["Zr", 0.9398, 0.6248, 0.6605], ["Zr", 0.317, 0.4902, 0.9357], ["O", 0.6666, 0.9562, 0.8739], ["Y", 0.0554, 0.7465, 0.8333], ["O", 0.8271, 0.6634, 0.9606], ["O", 0.3172, 0.2375, 0.85], ["O", 0.4959, 0.9998, 0.783], ["O", 0.035, 0.2132, 0.7433], ["O", 0.2814, 0.5081, 0.7319], ["Zr", 0.4444, 0.9989, 0.7148], ["O", 0.5084, 0.183, 0.692], ["O", 0.1148, 0.0026, 0.9131], ["Zr", 0.0905, 0.4833, 0.8698], ["O", 0.0257, 0.141, 0.8041], ["Zr", 0.7475, 0.4045, 0.8295], ["O", 0.1548, 0.3642, 0.6337], ["O", 0.8391, 0.6803, 0.6308], ["O", 0.3695, 0.8505, 0.913], ["O", 0.7286, 0.8334, 0.8009], ["Zr", 0.6054, 0.8974, 0.7821], ["Y", 0.3208, 0.1524, 0.6717], ["Zr", 0.9934, 0.285, 0.7796], ["O", 0.4901, 0.5184, 0.6345], ["O", 0.7125, 0.4174, 0.7473], ["O", 0.1158, 0.8899, 0.7969], ["O", 0.1735, 0.3417, 0.9624], ["Y", 0.267, 0.838, 0.7743], ["O", 0.409, 0.7338, 0.791], ["Y", 0.9553, 0.934, 0.7879], ["O", 0.9998, 0.9883, 0.9631], ["Zr", 0.1424, 0.5711, 0.718], ["O", 0.5776, 0.6048, 0.7445], ["O", 0.2594, 0.4404, 0.8569], ["Zr", 0.7804, 0.1796, 0.8796], ["Zr", 0.657, 0.6421, 0.9343], ["O", 0.0952, 0.6431, 0.7944], ["O", 0.5354, 0.0284, 0.9609], ["O", 0.5093, 0.9095, 0.6842], ["Zr", 0.9318, 0.5555, 0.7697], ["O", 0.3672, 0.3078, 0.7487], ["O", 0.2633, 0.3276, 0.9107], ["Zr", 0.9992, 0.8379, 0.9376], ["O", 0.9678, 0.7835, 0.6849], ["O", 0.5051, 0.9803, 0.6327], ["Y", 0.6574, 0.21, 0.7728], ["O", 0.9955, 0.5119, 0.96], ["O", 0.1532, 0.0984, 0.7035], ["Y", 0.7033, 0.7011, 0.6648], ["O", 0.8112, 0.5983, 0.7998], ["O", 0.6223, 0.8737, 0.7416], ["O", 0.2737, 0.928, 0.6848], ["O", 0.6466, 0.4892, 0.8507], ["O", 0.1229, 0.3724, 0.6898], ["O", 0.9599, 0.475, 0.6326], ["O", 0.0602, 0.0716, 0.8635], ["Zr", 0.2095, 0.7154, 0.934], ["O", 0.0142, 0.6768, 0.9166], ["O", 0.6571, 0.1468, 0.9141], ["O", 0.4936, 0.6148, 0.9079]]}, "definitions": "The barrier for holes is the channel's valence edge less the insulator's, and that for electrons is the insulator's conduction edge less the channel's. By our own rule, the glass's valence edge passes over one filled level for every 20 anions, which in oxides usually puts it 0.2 to 0.7 eV under the highest, and with nitrogen can put it further. Its conduction edge passes over up to as many empty levels that are spread over fewer than ten atoms.", "run_times": ["r²SCAN and HSE06 on the channel's crystal (4 atoms): 11 s on 16 vCPUs (Intel Xeon).", "melt, quench and vibrations of the glass with PET-MAD, 6 runs (97 atoms): 1,928 to 1,986 s each on 4 vCPUs (AMD EPYC).", "r²SCAN relaxation of the glass in the DFT code, 6 runs (97 atoms): 87 to 364 s each on 16 vCPUs (AMD EPYC, Intel Xeon).", "levels of the glass in the DFT code, once with HSE06 and twice with dielectric-dependent PBE0, 6 runs (97 atoms): 186 to 723 s each on 16 vCPUs (AMD EPYC, Intel Xeon).", "melt and quench of the insulator on the channel with PET-MAD, 10 runs (291 atoms): 1,089 to 2,167 s each on 16 vCPUs (AMD EPYC).", "r²SCAN relaxation of the stack in the DFT code, 10 runs (381 atoms): 472 to 1,121 s each on 16 vCPUs (Intel Xeon)."]}